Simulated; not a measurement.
{"formula": "Lu3AlO6", "space_group": "Cmc2_1", "property": "point defect", "of": {"defect": "interstitial Lu"}, "method": {"name": "HSE06 supercell at one k-point, with the atoms held where r²SCAN left them after a search in PBEsol, and corrected for its size", "program": "VASP 6.6.1, with our DFT code for the band gap and the permittivities, and pydefect 0.10.1 for the correction"}, "notes": ["Charges from +3 to −3 were calculated, in a supercell of 80 atoms whose images lie 10.1 Å apart. There, at one mean-value k-point, away from Γ, VASP relaxed 23 defect structures with PBEsol, and then, with r²SCAN, the best at each charge that the defect held. A relaxation stops, often at its first step in the second functional, once it is predicted to gain under 4 meV more in the first or 8 meV in the second, and that gain is counted. One that runs out of steps may have up to 50 meV left. The size correction (after Kumagai and Oba) uses a static permittivity of 12.8 to 13.6 by axis.", "Each charge's spin was chosen at a k-point that splits degenerate levels, and in PBEsol unless another came close there, so a higher one may be the true one. Only its likeliest places were calculated, so a lower one may have been missed. Only the nearest neighbours are listed, so longer bonds may be left out.", "The remaining notes are on the crystal's structure and ground state.", "The gap in r²SCAN is typically 20 to 30% too narrow, by our tests."], "caution": "Some of these results are doubtful; see the notes after them.", "structure": {"cell": {"a": 8.642, "b": 10.806, "c": 5.269}, "sites": [["Lu", "4a", 0, 0.1023, 0], ["Lu", "8b", 0.192, 0.3947, 0.0486], ["Al", "4a", 0, 0.3049, 0.5818], ["O", "4a", 0, 0.2852, 0.2499], ["O", "4a", 0, 0.4572, 0.7091], ["O", "8b", 0.1553, 0.2367, 0.7508], ["O", "8b", 0.1609, 0.0178, 0.2749]], "relaxed_in": "r²SCAN", "starting_structure": "a calculated one from the Materials Project"}, "values": {"host_band_gap_eV": 5.79, "stable_charges": [3, 1, 0, -2], "transition_levels": [{"charges": "+3/+1", "above_valence_band_eV": 4.0, "below_conduction_band_eV": 1.79}, {"charges": "+1/0", "above_valence_band_eV": 5.51, "below_conduction_band_eV": 0.28}, {"charges": "0/-2", "above_valence_band_eV": 5.63, "below_conduction_band_eV": 0.16}]}, "ground_state": {"method": "r²SCAN", "program": "our DFT code", "energy_above_hull_meV_per_atom": 30, "magnetic_order": "none"}, "notes_on_the_results": {"notes": ["VASP then ran HSE06 on seven of the defect's structures and on the perfect cell, with the atoms held. Those are the states that were stable in r²SCAN or might become so, and the hybrid hasn't tested any other charge. The valence-band top is the perfect cell's highest level, moved by r²SCAN's step from its k-point to the true top, and the gap of 5.8 eV is HSE06's by our DFT code.", "As the Fermi level rises through the gap, the defect's charge goes from +3 to +1, then 0, then −2. (+3/+1) lies 4.00 eV above the valence-band top and 1.79 eV below the conduction-band bottom. It takes more than one electron at once (negative U), and there the charge +2 lies 0.13 eV higher. (+1/0) lies 5.51 eV above the valence-band top and 0.28 eV below the conduction-band bottom. (0/−2) lies 5.63 eV above the valence-band top and 0.16 eV below the conduction-band bottom. It takes more than one electron at once (negative U), and there the charge −1 lies 0.43 eV higher.", "Counting from the valence-band top, the study from r²SCAN's energies, in the same gap, has (+3/+1) at 3.99 eV; (+1/0) at 5.32 eV; (0/−2) at 5.50 eV.", "At a charge of +3, it has 7 O at 2.13 to 2.27 Å and 1 Al at 2.49 Å. At a charge of +1, it has 5 O at 2.02 to 2.34 Å, and one Al atom has moved 1.6 Å away from it. At a charge of 0, with one unpaired electron and 65% of the atoms' spin on four Lu, it has 5 O at 2.03 to 2.33 Å, and one Al atom has moved 1.5 Å away from it. At a charge of −2, with one unpaired electron and 58% of the atoms' spin on two Lu, it has 7 O at 2.18 to 2.37 Å, and one Al atom has moved 1.0 Å away from it.", "That near the conduction-band bottom, and at so high a charge, (0/−2) may not lie in the gap at all, given the error of the correction for the cell's size.", "In the study in r²SCAN, the last electron at a charge of −2 is bound hardly more deeply, if at all, than one that traps itself in the perfect crystal, which gains 0.30 eV with its self-interaction avoided. So it may belong or pass to the host, and that charge may not be stable. HSE06 often makes so wide a gap too narrow, by a few tenths of an eV or, in the widest, by over 2 eV, so levels may lie further from one edge or both than is given, and one just inside the true gap may be missed."], "on_the_method": {"known_error": "This sort of defect wasn't checked systematically, but donors' levels deeper than 0.1 eV were 0.3 eV from measured ones on average, and anion vacancies' 0.5 eV."}}, "run_times": {"this_property": ["Our DFT code, r²SCAN single point (20 atoms, 48 k-points): 12 s on 4 vCPUs (AMD EPYC).", "Our DFT code, HSE06 single point with band energies (20 atoms, 36 k-points, bands at 1 k-point): 77 s on 16 vCPUs (AMD EPYC).", "Our DFT code, r²SCAN single point with band energies (20 atoms, 90 k-points, bands at 4 k-points): 28 s on 4 vCPUs (AMD EPYC).", "Our DFT code, r²SCAN DFPT Γ-point phonons, permittivity and Born charges with their ground state (20 atoms, 48 k-points, further k-points of its own for the field's response): 64 s on 16 vCPUs (AMD EPYC).", "pydefect, finite-size charge corrections, 32 runs: 1 to 4 s each on 4 vCPUs, summing to 82 s.", "Its runs, timed or not, include those on the perfect crystal, and the semilocal search for the defect's structures."]}}